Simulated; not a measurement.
{"formula": "Y2Au5Al3", "space_group": "Cmc2_1", "property": "Mössbauer parameters", "of": {"nucleus": "197Au"}, "method": {"name": "r²SCAN", "program": "dft", "known_error": "Those of linear gold(I) were 11 to 38% too small, and those of square-planar gold(III) up to 1.9 mm/s off, most of all where the measured one is near zero."}, "notes": ["Spin–orbit coupling is left out, which can move the gradients at and beside Au. In our tests it moved some heavy elements' by next to nothing, and Bi's in Bi₂Se₃ by over half.", "Where the asymmetry is near 1, the signs and Vzz's axis say little.", "The line was fitted to shifts from −1.47 to +2.45 mm/s, so one outside that range may be further off."], "caution": "The crystal's structure or ground state is in some doubt; see the notes after the results.", "values": {"sites": {"Au1": {"isomer_shift_mm_per_s": null, "quadrupole_splitting_mm_per_s": 1.94, "Vzz_1e21_V_per_m2": 17.6, "asymmetry": 0.49, "Vzz_axis": "at 81° to its shortest bond (to Al)"}, "Au2": {"isomer_shift_mm_per_s": null, "quadrupole_splitting_mm_per_s": -1.54, "Vzz_1e21_V_per_m2": -14.4, "asymmetry": 0.14, "Vzz_axis": "at 24° to its shortest bond (to Al)"}, "Au3": {"isomer_shift_mm_per_s": null, "quadrupole_splitting_mm_per_s": -1.17, "Vzz_1e21_V_per_m2": -10.1, "asymmetry": 0.78, "Vzz_axis": "at 56° to its shortest bond (to Al)"}, "Au4": {"isomer_shift_mm_per_s": null, "quadrupole_splitting_mm_per_s": -1.43, "Vzz_1e21_V_per_m2": -12.6, "asymmetry": 0.64, "Vzz_axis": "at 65° to its shortest bond (to Al)"}, "Au5": {"isomer_shift_mm_per_s": null, "quadrupole_splitting_mm_per_s": -1.79, "Vzz_1e21_V_per_m2": -14.7, "asymmetry": 0.97, "Vzz_axis": "along a"}}}, "structure": {"cell": {"a": 4.439, "b": 24.645, "c": 7.014}, "sites": [["Y", "4a", 0, 0.0185, 0], ["Y", "4a", 0, 0.3231, 0.0093], ["Au", "4a", 0, 0.1074, 0.3031], ["Au", "4a", 0, 0.1985, 0.8244], ["Au", "4a", 0, 0.2191, 0.2381], ["Au", "4a", 0, 0.3811, 0.5069], ["Au", "4a", 0, 0.4528, 0.1937], ["Al", "4a", 0, 0.1025, 0.679], ["Al", "4a", 0, 0.2763, 0.539], ["Al", "4a", 0, 0.4452, 0.8104]], "relaxed_in": "r²SCAN", "starting_structure": "a calculated one from the Alexandria database"}, "ground_state": {"method": "r²SCAN", "program": "dft", "energy_above_hull_meV_per_atom": 59, "magnetic_order": "none"}, "notes_on_the_results": {"notes": ["The parameters are for atoms at rest. Velocities are for the γ ray of 77.3 keV. The splitting has the sign of eQVzz, for the ground level's tabulated quadrupole moment Q of +547 mb (Stone, IAEA, INDC(NDS)-0833, 2021). A site's number counts its element's sites in the structure's order.", "At Au1 the isomer shift comes out as +4.56 mm/s.", "At Au2 the isomer shift comes out as +3.28 mm/s.", "At Au3 the isomer shift comes out as +4.64 mm/s.", "At Au4 the isomer shift comes out as +2.36 mm/s.", "At Au5 the isomer shift comes out as +4.84 mm/s.", "By Löwdin's projections in the DFT code, Au1's d orbitals hold 9.59 electrons, and dxy + dx²−y² − (dxz + dyz)/2 − dz² is −0.03, with z along the axis of Vzz; Au2's d orbitals hold 9.62 electrons, and dxy + dx²−y² − (dxz + dyz)/2 − dz² is +0.03, with z along the axis of Vzz; Au5's d orbitals hold 9.53 electrons, and dxy + dx²−y² − (dxz + dyz)/2 − dz² is +0.03, with z along the axis of Vzz. These counts move charge from anions to cations, so they compare only between sites with like neighbours, and to about 0.03 electron. A positive imbalance makes Vzz more positive, but uneven p orbitals, which aren't counted, often outweigh it.", "The isomer shift is against a source in Pt, from the density at the nucleus by a straight line that is fitted to the measured shifts of 12 sites. It misses those by nearly a fifth of their range, so the shift isn't given as a value.", "The remaining notes are on the crystal's structure and ground state.", "Started from a learned potential's guess instead, DFT relaxes the crystal into another form, with space group Cmc2_1 and 19.28 Å³ per atom, which is 6 meV per atom lower, and which the energy above the hull doesn't count."]}, "run_times": {"this_property": ["r²SCAN single point with electric field gradients (20 atoms, 560 k-points): 6.3 min on 4 vCPUs (Intel Xeon).", "r²SCAN single point with electric field gradients on a coarser k-mesh as a check (20 atoms, 288 k-points): 78 s on 4 vCPUs (Intel Xeon).", "r²SCAN single point (20 atoms, 288 k-points): 63 s on 16 vCPUs (Intel Xeon).", "Together these used 47 vCPU-minutes."]}}